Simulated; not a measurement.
{"formula": "Rb2NdBiS4", "space_group": "P2/m", "property": "effective masses", "method": {"name": "r²SCAN+rVV10 without spin–orbit coupling or phonons, as the bare bands' conductivity masses, averaged over each edge's carriers at 300 K", "program": "Our DFT code and BoltzTraP2 26.3.1", "known_error": "Without spin–orbit coupling, masses in compounds of Tl, Pb, Bi, Po or At can be far off, and in our tests on two lead chalcogenides were about four times the measured ones or more."}, "notes": ["A carrier's mass is the harmonic mean over directions.", "The distance to the next band is the least at one k-point, among the states within 0.1 eV of the edge.", "Spin–orbit coupling on its heavy atoms can change the masses markedly.", "Real 4f levels, which are left out, can lie within the gap, and then take the place of a band edge.", "Coordinates of k are in the reciprocal axes of the conventional cell.", "The remaining notes are on the crystal's structure and ground state.", "Nd is calculated as trivalent, with its 4f electrons held in the core, so their moment and levels are left out. Its PAW file is pslibrary's, regenerated with an added f projector that was set by agreement with VASP.", "Without spin–orbit coupling, the gap in r²SCAN+rVV10 of a compound of Pb, Bi or Po can be far wider than the real one, as it is in PbTe and Bi₂Te₃."], "values": {"electron_mass_mₑ": 0.46, "electron_masses_by_direction_mₑ": {"along b": 0.21, "at 8° from the normal to the bc plane": 0.76, "at 8° from c": 2.0}, "electron_density_of_states_mass_mₑ": 0.66, "effective_density_of_conduction_states_at_300_K_per_cm3": 1.3e+19, "conduction_bottom_at": "zone-boundary point k = (0, 0, 0.5)", "distance_to_the_next_conduction_band_eV": 0.37, "hole_mass_mₑ": 0.81, "hole_masses_by_direction_mₑ": {"along a": 0.33, "along b": 2.4, "normal to the ab plane": 4.0}, "hole_density_of_states_mass_mₑ": 1.3, "effective_density_of_valence_states_at_300_K_per_cm3": 3.6e+19, "valence_top_at": "zone-boundary point k = (0, 0.5, 0.5)", "distance_to_the_next_valence_band_eV": 0.51}, "structure": {"cell": {"a": 7.228, "b": 4.164, "c": 7.995, "beta": 107.43}, "sites": [["Rb", "1a", 0, 0, 0], ["Rb", "1e", 0.5, 0.5, 0], ["Nd", "1f", 0, 0.5, 0.5], ["Bi", "1g", 0.5, 0, 0.5], ["S", "2m", 0.2343, 0, 0.701], ["S", "2n", 0.2664, 0.5, 0.2982]], "relaxed_in": "r²SCAN+rVV10", "starting_structure": "a calculated one from the Alexandria database"}, "ground_state": {"method": "r²SCAN+rVV10", "program": "our DFT code", "energy_above_hull_meV_per_atom": 0, "magnetic_order_without_4f_moments": "none"}, "run_times": {"this_property": ["Our DFT code, r²SCAN+rVV10 single point with band energies, 5 runs (8 atoms, 48 k-points): from 8 s (bands at 74 k-points) to 12 s (bands at 301 k-points) on 16 vCPUs (Intel Xeon), summing to 50 s.", "BoltzTraP2, band interpolation and Boltzmann transport (8 atoms, 4 bands, 590 irreducible k-points): 10 s on 4 vCPUs (AMD EPYC).", "Together these used 14 vCPU-minutes."]}}